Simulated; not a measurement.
{"series": "Loss of X from TaX5 as a radical, in the gas", "what_changes": "the ligand X", "about": "These values are gathered from the members' own records, and the series may have further members that aren't given here. A pair of members is compared in the methods that have both. The methods disagree on it if two put it in opposite orders, each by more than any stated margin, and it's otherwise too close to tell if one is within that margin. Signs are counted likewise. A percentage is null where the mean size is within the margin. Agreement between methods doesn't show that they're right.", "quantities": [{"quantity": "the reaction's enthalpy at 298 K, in kJ/mol", "methods_and_checks": ["Single points, in Gaussian bases, on PBE0-D3(BJ) structures, with shared vibrational and spin–orbit terms. CCSD(T) is in a triple-zeta basis, with MP2's correction to quadruple zeta. A member may never have been made. The check that follows covers only the members that are marked as within it. On 30 measured transition metals' bond enthalpies (nearly all to F, Cl or methyl, and none of them to Zr or Hf), ωB97M-V is off by a mean of 18 kJ/mol (4.8%), and passes the marks that were set beforehand."], "members": [{"member": "TaH5 (X = H)", "note": "The DFT code warned of TaH4 in CCSD(T) (reference not lowest), so that method's value is less sure.", "ωB97M-V": 258.7, "PBE0-D3(BJ)": 255.8, "r²SCAN-D4": 265.5, "ωB97M(2)": 264.6, "CCSD(T)": 263.5}, {"member": "TaMe5 (X = Me)", "note": "It's within the check.", "ωB97M-V": 233.1, "PBE0-D3(BJ)": 229.8, "r²SCAN-D4": 222.2, "ωB97M(2)": 242.5, "CCSD(T)": 238.0}, {"member": "TaEt5 (X = Et)", "note": "It's within the check.", "ωB97M-V": 222.2, "PBE0-D3(BJ)": 211.1, "r²SCAN-D4": 206.0, "ωB97M(2)": 238.8, "CCSD(T)": 233.9}, {"member": "TaF5 (X = F)", "note": "It's within the check.", "ωB97M-V": 573.6, "PBE0-D3(BJ)": 565.1, "r²SCAN-D4": 585.2, "ωB97M(2)": 576.5, "CCSD(T)": 584.2}, {"member": "TaCl5 (X = Cl)", "note": "It's within the check.", "ωB97M-V": 341.2, "PBE0-D3(BJ)": 352.0, "r²SCAN-D4": 364.2, "ωB97M(2)": 351.8, "CCSD(T)": 346.9}, {"member": "TaBr5 (X = Br)", "note": "It's within the check.", "ωB97M-V": 248.7, "PBE0-D3(BJ)": 274.0, "r²SCAN-D4": 284.0, "ωB97M(2)": 275.5, "CCSD(T)": 271.6}, {"member": "TaI5 (X = I)", "note": "It's within the check. ωB97M-V's reaction energy is 31 kJ/mol below CCSD(T)'s 212 (both electronic), so the main value is unsure.", "ωB97M-V": 150.9, "PBE0-D3(BJ)": 185.7, "r²SCAN-D4": 184.7, "ωB97M(2)": 187.3, "CCSD(T)": 181.5}, {"member": "Ta(NH2)5 (X = NH2, amido)", "ωB97M-V": 342.9, "PBE0-D3(BJ)": 335.8, "r²SCAN-D4": 342.5, "ωB97M(2)": 356.1, "CCSD(T)": 352.2}, {"member": "Ta(NMe2)5 (X = NMe2, dimethylamido)", "ωB97M-V": 277.1, "PBE0-D3(BJ)": 266.2, "r²SCAN-D4": 273.4, "ωB97M(2)": 298.1}, {"member": "Ta(NEtMe)5 (X = NEtMe, ethylmethylamido)", "ωB97M-V": 272.9, "PBE0-D3(BJ)": 260.8, "r²SCAN-D4": 267.0, "ωB97M(2)": 295.8}, {"member": "Ta(NEt2)5 (X = NEt2, diethylamido)", "ωB97M-V": 257.1, "PBE0-D3(BJ)": 242.2, "r²SCAN-D4": 247.7, "ωB97M(2)": 276.6}, {"member": "Ta(OH)5 (X = OH, hydroxo)", "ωB97M-V": 465.9, "PBE0-D3(BJ)": 456.5, "r²SCAN-D4": 466.2, "ωB97M(2)": 475.1, "CCSD(T)": 477.5}, {"member": "Ta(OMe)5 (X = OMe, methoxo)", "ωB97M-V": 421.5, "PBE0-D3(BJ)": 406.6, "r²SCAN-D4": 409.7, "ωB97M(2)": 433.9, "CCSD(T)": 440.3}, {"member": "Ta(OEt)5 (X = OEt, ethoxo)", "ωB97M-V": 428.8, "PBE0-D3(BJ)": 412.7, "r²SCAN-D4": 415.9, "ωB97M(2)": 443.0}, {"member": "Ta(OtBu)5 (X = OtBu, tert-butoxo)", "ωB97M-V": 419.7, "PBE0-D3(BJ)": 400.5, "r²SCAN-D4": 397.1, "ωB97M(2)": 427.5}], "agreement": {"margin": 4.0, "all methods": {"on_each_member's_sign": {"agree": 15, "disagree": 0}, "on_each_pair's_order": {"agree": 95, "disagree": 6, "too_close_to_tell": 4}}, "PBE0-D3(BJ) against ωB97M-V": {"on_each_member's_sign": {"agree": 15, "disagree": 0}, "on_each_pair's_order": {"agree": 98, "disagree": 4, "too_close_to_tell": 3}, "mean_difference": -3.97, "mean_absolute_difference_as_percent_of_the_mean_size": 4.1, "mean_absolute_difference_in_changes_between_members_as_percent_of_their_mean_size": 12.3}, "r²SCAN-D4 against ωB97M-V": {"on_each_member's_sign": {"agree": 15, "disagree": 0}, "on_each_pair's_order": {"agree": 97, "disagree": 4, "too_close_to_tell": 4}, "mean_difference": 1.13, "mean_absolute_difference_as_percent_of_the_mean_size": 4.2, "mean_absolute_difference_in_changes_between_members_as_percent_of_their_mean_size": 15.5}, "ωB97M(2) against ωB97M-V": {"on_each_member's_sign": {"agree": 15, "disagree": 0}, "on_each_pair's_order": {"agree": 98, "disagree": 1, "too_close_to_tell": 6}, "mean_difference": 15.3, "mean_absolute_difference_as_percent_of_the_mean_size": 4.7, "mean_absolute_difference_in_changes_between_members_as_percent_of_their_mean_size": 7.7}, "CCSD(T) against ωB97M-V": {"on_each_member's_sign": {"agree": 10, "disagree": 0}, "on_each_pair's_order": {"agree": 43, "disagree": 1, "too_close_to_tell": 1}, "mean_difference": 13.1, "mean_absolute_difference_as_percent_of_the_mean_size": 4.0, "mean_absolute_difference_in_changes_between_members_as_percent_of_their_mean_size": 6.3}}}, {"quantity": "the length of the bond that breaks, in Å", "methods_and_checks": ["Relaxed in PBE0-D3(BJ), in the DFT code. On 33 measured gas-phase bond lengths, PBE0-D3(BJ) is off by a mean of 0.009 Å (0.5%), and passes the marks that were set beforehand."], "members": [{"member": "TaH5 (X = H)", "PBE0-D3(BJ)": 1.78}, {"member": "TaMe5 (X = Me)", "PBE0-D3(BJ)": 2.164}, {"member": "TaEt5 (X = Et)", "PBE0-D3(BJ)": 2.182}, {"member": "TaF5 (X = F)", "PBE0-D3(BJ)": 1.873}, {"member": "TaCl5 (X = Cl)", "PBE0-D3(BJ)": 2.313}, {"member": "TaBr5 (X = Br)", "PBE0-D3(BJ)": 2.469}, {"member": "TaI5 (X = I)", "PBE0-D3(BJ)": 2.693}, {"member": "Ta(NH2)5 (X = NH2, amido)", "PBE0-D3(BJ)": 2.024}, {"member": "Ta(NMe2)5 (X = NMe2, dimethylamido)", "PBE0-D3(BJ)": 2.039}, {"member": "Ta(NEtMe)5 (X = NEtMe, ethylmethylamido)", "PBE0-D3(BJ)": 2.04}, {"member": "Ta(NEt2)5 (X = NEt2, diethylamido)", "PBE0-D3(BJ)": 2.073}, {"member": "Ta(OH)5 (X = OH, hydroxo)", "PBE0-D3(BJ)": 1.938}, {"member": "Ta(OMe)5 (X = OMe, methoxo)", "PBE0-D3(BJ)": 1.918}, {"member": "Ta(OEt)5 (X = OEt, ethoxo)", "PBE0-D3(BJ)": 1.917}, {"member": "Ta(OtBu)5 (X = OtBu, tert-butoxo)", "PBE0-D3(BJ)": 1.925}]}]}